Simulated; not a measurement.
{"formula": "LiZrPtAl", "space_group": "F-43m", "property": "orbital make-up of the electronic states", "method": {"name": "r²SCAN, with Löwdin's projections of the states", "program": "our DFT code", "known_error": "In our tests on 61 crystals, our DFT code and VASP agreed within 0.05 eV on a centre and 1 point on a share nine times in ten, but another choice of orbitals often changes a share by 10 to 60% of itself, and typically moves a centre by 0.1 eV, or by 0.3 for an early metal's d and 0.7 for a metal's p."}, "notes": ["Our DFT code projects the states on free atoms' orbitals, made orthogonal by Löwdin's method, and our own script averages over energy, so counts and shares are approximate.", "A shell's centre is the mean energy of the middle 80% of its filled states, over all its element's atoms, and its marks are the means around their 10% and 90% points. Its count includes its share of the bonds, so a formally empty shell has one too.", "Energies are from the valence-band top, and states are counted down to −12 eV, or −17 for Zr 4d and Al 3p. A shell may have gaps between its marks, so its centre is a mean and needn't be a level. Weight in a distant band can pull a mark far out, and the centre too.", "The shares of the highest filled and the lowest empty state are means over any states that are degenerate with them. Those within 0.3 eV can differ, since a flatter band nearby can outweigh that state.", "The rest of the states lies in shells that aren't named, such as most elements' outer s, or in no orbital, as between the atoms. Most metals' empty p shells aren't projected on, so their neighbours' counts and shares take in part of that weight.", "These states are calculated without spin–orbit coupling, which would split Pt 5d.", "The remaining notes are on the crystal's structure and ground state.", "In an intermetallic compound, boride, carbide or silicide of a transition metal, the gap in r²SCAN can be too wide as well as too narrow."], "values": {"filled_shells": {"Zr 4d": {"electrons_per_atom": 3.2, "centre_eV": -1.93, "lower_mark_eV": -4.9, "upper_mark_eV": -0.2}, "Pt 5d": {"electrons_per_atom": 8.8, "centre_eV": -3.71, "lower_mark_eV": -4.6, "upper_mark_eV": -2.5}, "Al 3p": {"electrons_per_atom": 2.7, "centre_eV": -2.14, "lower_mark_eV": -4.9, "upper_mark_eV": -0.2}}, "shares_within_0.3_eV_of_the_valence_band_top_percent": {"Zr 4d": 47, "Al 3p": 33, "Pt 5d": 11, "the rest": 8}, "shares_within_0.3_eV_of_the_conduction_band_bottom_percent": {"Zr 4d": 46, "Pt 5d": 26, "Al 3p": 18, "the rest": 10}, "shares_of_the_highest_filled_state_percent": {"Al 3p": 63, "Pt 5d": 20, "Zr 4d": 1, "the rest": 16}, "shares_of_the_lowest_empty_state_percent": {"Zr 4d": 42, "Pt 5d": 30, "Al 3p": 17, "the rest": 11}}, "structure": {"cell": {"a": 6.332}, "sites": [["Li", "4a", 0, 0, 0], ["Zr", "4c", 0.25, 0.25, 0.25], ["Pt", "4b", 0.5, 0.5, 0.5], ["Al", "4d", 0.75, 0.75, 0.75]], "relaxed_in": "r²SCAN", "starting_structure": "a calculated one from the Open Quantum Materials Database"}, "ground_state": {"method": "r²SCAN", "program": "our DFT code", "energy_above_hull_meV_per_atom": 0, "magnetic_order": "none"}, "run_times": {"this_property": ["Our DFT code, r²SCAN single point with density of states (4 atoms, 7×7×7 k-mesh, 15×15×15 k-mesh for the density of states): 11 s on 4 vCPUs (Intel Xeon)."]}}